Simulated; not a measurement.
{"formula": "Zn2Mo3O8", "space_group": "P6_3mc", "property": "relaxed structure and ground state", "method": {"name": "LAK", "program": "VASP 6.6.1", "in_general": "The crystal is relaxed with density functional theory in VASP, a plane-wave PAW code, using LAK, a meta-GGA functional, with spin. DFT starts from a learned potential's guess (PET-MAD or PET-OMat) where that lies near the starting structure, and from the starting structure too where the guess goes far. A few collinear magnetic orders are tried wherever a moment survives, and the relaxation keeps the starting symmetry unless such an order lowers it. All this is at 0 K, for perfectly ordered crystals, without zero-point energy, spin–orbit coupling, a Hubbard U or long-range dispersion forces. VASP gives the energies, forces and stresses, and our own optimiser moves the atoms and the cell, with the stress corrected for the finite cutoff."}, "values": {"volume_Å3_per_atom": 11.3, "density_g_per_cm3": 6.18, "formation_energy_eV_per_atom": -2.06, "band_gap_eV": 2.03, "least_direct_gap_eV": 2.03, "magnetic_order": "none"}, "structure": {"cell": {"a": 5.823, "c": 10.002}, "sites": [["Zn", "2b", "1/3", "2/3", 0], ["Zn", "2b", "1/3", "2/3", 0.4322], ["Mo", "6c", 0.1446, 0.8554, 0.6984], ["O", "2a", 0, 0, 0.0562], ["O", "2b", "1/3", "2/3", 0.8039], ["O", "6c", 0.1663, 0.8337, 0.3144], ["O", "6c", 0.4878, 0.5122, 0.5832]], "relaxed_in": "LAK", "starting_structure": "a measured one from the Crystallography Open Database", "before_relaxation": {"space_group": "P6_3mc", "cell": {"a": 5.784, "c": 9.9}, "sites": [["Zn", "2b", "1/3", "2/3", 0], ["Zn", "2b", "1/3", "2/3", 0.4353], ["Mo", "6c", 0.146, 0.854, 0.6986], ["O", "2a", 0, 0, 0.0567], ["O", "2b", "1/3", "2/3", 0.8034], ["O", "6c", 0.1672, 0.8328, 0.3152], ["O", "6c", 0.4884, 0.5116, 0.5823]]}}, "measured": ["Measured at an unlisted temperature: a = 5.784 Å and c = 9.900 Å (Abe et al., Journal of Solid State Chemistry, 2009; COD 1563740). The relaxed volume is 2.4% larger. In the measured cell, the relaxed fractional coordinates put every atom within 0.03 Å of its measured place."], "notes_on_the_results": {"notes": ["Relaxed Zn₂Mo₃O₈: space group P6_3mc, 26 atoms in the primitive cell, 11.30 Å³ per atom, 6.18 g/cm³", "Neighbours: Zn1 has 4 O (1 at 1.96 and 3 at 1.99 Å) [ZnO₄ tetrahedron, angles 104 to 115°]. Zn2 has 6 O (3 at 2.06 and 3 at 2.17 Å) [ZnO₆ octahedron, angles 77 to 96°]. Mo has 6 O at 1.96 to 2.18 Å and 2 Mo at 2.53 Å [MoO₆ octahedron, uneven bonds, angles 78 to 101°]. O1 has 3 Mo at 2.04 Å. O2 has 1 Zn at 1.96 Å and 3 Mo at 2.18 Å. O3 has 2 Mo at 1.96 Å and 1 Zn at 2.06 Å. O4 has 2 Zn at 1.99 and 2.17 Å and 2 Mo at 2.10 Å. The shortest Zn–Mo distance is 3.27 Å and Zn–Zn 3.43 Å.", "Formation energy: −2.060 eV per atom, from hcp Zn (space group P6_3/mmc), bcc Mo (space group Im-3m) and O₂ molecules.", "Magnetism: no moments survive from a start with parallel spins.", "Band gap (LAK): 2.03 eV, direct, at M."]}, "run_times": {"this_calculation": ["The learned potential PET-MAD, first guess at the structure, which DFT may not use (26 atoms): 13 s on 4 vCPUs (AMD EPYC).", "VASP, LAK single point, 2 runs (26 atoms): 7.6 min (75 k-points) and 14 min (32 k-points, spin-polarised, light settings) on 4 vCPUs.", "The learned potential PET-OMat, finite-difference Hessian to precondition DFT's relaxation (26 atoms): 11 s on 4 vCPUs (AMD EPYC).", "VASP, LAK relaxation (26 atoms, 32 k-points, 5 steps): 25 min on 16 vCPUs (AMD EPYC).", "VASP, LAK single point with band energies (26 atoms, 48 k-points, bands at 57 k-points): 15 min on 16 vCPUs (Intel Xeon).", "Together these used 12 vCPU-hours."]}}